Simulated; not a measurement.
{"formula": "CuAl2AsSe2", "space_group": "I-4m2", "property": "Seebeck coefficient against doping and temperature", "of": {"carriers": "electrons"}, "method": {"name": "Boltzmann equation at a constant relaxation time, on r²SCAN's bands with spin–orbit coupling", "program": "The DFT code and BoltzTraP2 26.3.1", "known_error": "In our only tests with gaps over 1 eV in r²SCAN, on three oxides and TiCoSb, whose gaps reach 2.2 eV, it fell short of all 14 measured coefficients, typically by a third. Our checks add no k-points between the lines that a note describes, so a value can occasionally be off by several times what they show, above all where many bands cross near an edge, as in a supercell."}, "notes": ["Each mass is that of one parabolic band with as many electrons and the same conductivity or Seebeck coefficient.", "The values without an axis are for grains of all orientations side by side.", "While one sign of carrier conducts, the coefficient depends on how the relaxation time changes with energy, and not on its length. The second set of values has scattering in proportion to the density of states, which in doped crystals missed measurements by more, nearly always falling short, and sometimes had the wrong sign.", "Doping only moves the Fermi level in the static crystal's bands, which is crude at 10²¹ per cm³. Phonon drag and polarons are left out, and whether the crystal can be so doped or so heated isn't calculated.", "The remaining notes are on the crystal's structure and ground state.", "r²SCAN puts Cu's and Ag's filled d levels too high, so such a compound's gap is typically 0.6 to 1.1 eV too narrow, and can close."], "caution": "Some of these results are doubtful; see the notes after them.", "structure": {"cell": {"a": 3.954, "c": 16.907}, "sites": [["Cu", "2a", 0, 0, 0], ["Al", "4e", 0, 0, 0.3344], ["As", "2c", 0, 0.5, 0.25], ["Se", "4f", 0, 0.5, 0.5819]], "relaxed_in": "r²SCAN", "starting_structure": "a calculated one, made by putting other elements into a structure from the Materials Project or the Crystallography Open Database and relaxing it with the learned potential PET-OMat"}, "values": {"net_doping_per_cm3": [1e+18, 1e+19, 1e+20, 1e+21], "seebeck_coefficient_microvolt_per_K": {"300 K": [-306, -134, -54, null], "600 K": [-415, -230, -110, null], "900 K": [-499, -311, -166, null]}, "seebeck_coefficient_with_scattering_by_density_of_states_microvolt_per_K": {"300 K": [-250, -83, 4, null], "600 K": [-338, -151, -18, null], "900 K": [-398, -206, -50, null]}, "seebeck_coefficient_by_axis_microvolt_per_K": {"a": {"300 K": [-309, -138, -59, null], "600 K": [-423, -237, -115, null], "900 K": [-508, -319, -171, null]}, "c": {"300 K": [-294, -118, -8, null], "600 K": [-380, -190, -56, null], "900 K": [-446, -256, -118, null]}}, "conductivity_over_relaxation_time_1e18_per_ohm_m_s": {"300 K": [0.12, 1.1, 7.5, null], "600 K": [0.099, 0.94, 7.1, null], "900 K": [0.083, 0.8, 6.6, null]}, "conductivity_over_relaxation_time_by_axis_1e18_per_ohm_m_s": {"a": {"300 K": [0.14, 1.3, 10, null], "600 K": [0.12, 1.2, 9.7, null], "900 K": [0.11, 1.0, 8.9, null]}, "c": {"300 K": [0.071, 0.61, 2.3, null], "600 K": [0.051, 0.45, 2.1, null], "900 K": [0.035, 0.32, 1.9, null]}}, "undoped_seebeck_coefficient_microvolt_per_K": {"600 K": -590, "900 K": -411}, "undoped_seebeck_coefficient_with_scattering_by_density_of_states_microvolt_per_K": {"600 K": -926, "900 K": -608}, "undoped_seebeck_coefficient_by_axis_microvolt_per_K": {"a": {"600 K": -602, "900 K": -421}, "c": {"600 K": -532, "900 K": -351}}, "undoped_conductivity_over_relaxation_time_1e18_per_ohm_m_s": {"600 K": 0.0001, "900 K": 0.0075}, "undoped_conductivity_over_relaxation_time_by_axis_1e18_per_ohm_m_s": {"a": {"600 K": 0.00012, "900 K": 0.0096}, "c": {"600 K": 5.3e-05, "900 K": 0.0032}}, "undoped_carriers_of_each_sign_per_cm3": {"600 K": 820000000000000.0, "900 K": 7.4e+16}, "fermi_level_above_the_conduction_band_bottom_eV": {"300 K": [-0.02, 0.06, 0.24, null], "600 K": [-0.11, 0.02, 0.22, null], "900 K": [-0.24, -0.05, 0.18, null]}, "conductivity_mass_in_electron_masses": {"300 K": [0.24, 0.26, 0.37, null], "600 K": [0.29, 0.3, 0.39, null], "900 K": [0.34, 0.35, 0.43, null]}, "seebeck_mass_in_electron_masses": {"300 K": [0.23, 0.24, 0.39, null], "600 K": [0.27, 0.29, 0.43, null], "900 K": [0.35, 0.37, 0.51, null]}, "highest_power_factor_over_relaxation_time_1e10_W_per_m_K2_s": {"300 K": 4.0, "600 K": 16, "900 K": 37}, "doping_at_that_power_factor_per_cm3": {"300 K": 5e+20, "600 K": 8e+20, "900 K": 9e+20}, "seebeck_coefficient_at_that_power_factor_microvolt_per_K": {"300 K": -38, "600 K": -66, "900 K": -98}, "with_a_coefficient_of_at_least_100_microvolt_per_K": {"highest_power_factor_over_relaxation_time_1e10_W_per_m_K2_s": {"300 K": 1.9, "600 K": 9.6, "900 K": 36}, "doping_at_that_power_factor_per_cm3": {"300 K": 1e+19, "600 K": 1e+20, "900 K": 8e+20}, "seebeck_coefficient_at_that_power_factor_microvolt_per_K": {"300 K": -127, "600 K": -101, "900 K": -101}}, "gap_of_these_bands_eV": 1.12}, "ground_state": {"method": "r²SCAN", "program": "dft", "energy_above_hull_meV_per_atom": 13, "magnetic_order": "none"}, "notes_on_the_results": {"notes": ["The bands have a gap of 1.12 eV, against a gap of 1.15 eV without spin–orbit coupling.", "Within 0.3 eV of their bottom, the conduction bands have minima at Γ (one valley).", "The sums count the calculated bands' states within 1.2 eV of the band edges, with BoltzTraP2's limit on the Fermi function's argument (fd._FD_XMAX) set to 60. For the second set, our script finds the mean squared velocity at each energy in bins of 0.005 meV, on up to eight randomly shifted k-meshes.", "BoltzTraP2 interpolated the bands from 482 k-points that symmetry leaves distinct, and misses further points near the edges by about 1 meV. The crystal's lattice planes lie up to 8.5 Å apart, so each k-point near a band edge was put on a line of 16 across the zone, at right angles to those planes. As a check, the sums were repeated with lines of half as many, and with a Fourier series that is smoother from one line to the next, each time with other random shifts. That changes the given tables of Seebeck coefficients and conductivities by 1% or less, with a coefficient's size taken as at least 86 μV/K and at most 500.", "The undoped values hang on the gap, and the coefficient above all on the assumption that electrons and holes have the same relaxation time. At 600 and 900 K they hold only for a perfect crystal, since a real one's defects can outnumber so few carriers. At 300 K so few carriers cross the gap that they aren't given.", "A null Seebeck coefficient at one doping is where the Fermi level would lie over 0.5 eV beyond the gap, which wasn't calculated.", "The highest power factor is sought among the dopings of 10¹⁷ to 10²¹ per cm³ that give the coefficient the carriers' own sign, and leave the Fermi level within 0.5 eV of the gap. At 600 and 900 K it is still rising at one of those limits. At 300, 600 and 900 K its coefficient is under 100 μV/K in size, so the carriers' own conduction of heat would leave a poor thermoelectric."]}, "run_times": {"this_property": ["r²SCAN+SOC single point with band energies, 3 runs (6 atoms, 64 k-points): from 10 s (bands at 48 k-points) to 23 s (bands at 116 k-points) on 16 vCPUs (AMD EPYC), summing to 45 s.", "r²SCAN+SOC single point with band energies, 2 runs (6 atoms, 64 k-points): 49 s (bands at 152 k-points) and 51 s (bands at 153 k-points) on 4 vCPUs.", "BoltzTraP2, band interpolation and Boltzmann transport, 3 runs (6 atoms, 10 bands): from 29 s to 37 s (both of those: 482 irreducible k-points) on 4 vCPUs (AMD EPYC), summing to 97 s.", "BoltzTraP2, band interpolation and search for valleys (6 atoms, 10 bands, 183 irreducible k-points): 4 s on 4 vCPUs (AMD EPYC).", "Together these used 25 vCPU-minutes."]}}